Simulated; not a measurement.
{"formula": "Ba6Sb3O", "space_group": "Cmc2_1", "property": "orbital make-up of the electronic states", "method": {"name": "r²SCAN+rVV10, with Löwdin's projections of the states", "program": "our DFT code", "known_error": "In our tests on 61 crystals, our DFT code and VASP agreed within 0.05 eV on a centre and 1 point on a share nine times in ten, but another choice of orbitals often changes a share by 10 to 60% of itself, and typically moves a centre by 0.1 eV, or by 0.3 for an early metal's d and 0.7 for a metal's p."}, "notes": ["Our DFT code projects the states on free atoms' orbitals, made orthogonal by Löwdin's method, and our own script averages over energy, so counts and shares are approximate.", "A shell's centre is the mean energy of the middle 80% of its filled states, over all its element's atoms, and its marks are the means around their 10% and 90% points. Its count includes its share of the bonds, so a formally empty shell has one too.", "What a shell has below the lowest energy that is counted, as in the 2s bands of N, O and F, is left out, so its count can be short.", "Energies are from the Fermi level, and states are counted down to −12 eV, or −17 for Ba 5p and Sb 5s. A shell may have gaps between its marks, so its centre is a mean and needn't be a level. Weight in a distant band can pull a mark far out, and the centre too.", "Densities of states are of both spins, and are converged to about 5%, except beside narrow peaks and in dips. Those at the Fermi level are averaged over about 0.1 eV, so beside a steep edge they take in its tail.", "The rest of the states lies in shells that aren't named, such as most elements' outer s, or in no orbital, as between the atoms. Most metals' empty p shells aren't projected on, so their neighbours' counts and shares take in part of that weight.", "The empty d shell of Ba is projected on for the shares, and not for the counts.", "The d shell of Ba is wide enough to take in part of the neighbours' states, so its weight at the Fermi level can be too high.", "These states are calculated without spin–orbit coupling, which would split Ba 5p and Sb 5p.", "The remaining notes are on the crystal's structure and ground state.", "r²SCAN+rVV10 can give a metal moments that are too large, or that the real one lacks, and can choose the wrong order."], "caution": "The crystal's structure or ground state is in some doubt; see the notes after the results.", "structure": {"cell": {"a": 13.337, "b": 16.524, "c": 7.938}, "sites": [["Ba", "4a", 0, 0.0457, 0], ["Ba", "4a", 0, 0.2121, 0.4451], ["Ba", "8b", 0.1464, 0.2573, 0.9882], ["Ba", "8b", 0.1529, 0.4841, 0.4431], ["Sb", "4a", 0, 0.3772, 0.7219], ["Sb", "8b", 0.1792, 0.1049, 0.6746], ["O", "4a", 0, 0.1843, 0.1249]], "relaxed_in": "r²SCAN+rVV10", "starting_structure": "a calculated one from the Alexandria database"}, "values": {"filled_shells": {"Ba 5p": {"electrons_per_atom": 5.9, "centre_eV": -14.47, "lower_mark_eV": -14.8, "upper_mark_eV": -14.1}, "Sb 5s": {"electrons_per_atom": 1.8, "centre_eV": -8.81, "lower_mark_eV": -9.1, "upper_mark_eV": -8.7}, "Sb 5p": {"electrons_per_atom": 4.8, "centre_eV": -1.99, "lower_mark_eV": -2.6, "upper_mark_eV": -1.6}, "O 2p": {"electrons_per_atom": 5.3, "centre_eV": -4.03, "lower_mark_eV": -4.1, "upper_mark_eV": -3.9}}, "states_at_the_fermi_level_per_eV_per_atom": 0.25, "mean_states_per_eV_per_atom_in_ranges_from_the_fermi_level": {"−1.5 to 0 eV": 0.12, "−0.3 to 0 eV": 0.23, "0 to 0.3 eV": 0.35, "0 to 1.5 eV": 0.87}, "shares_at_the_fermi_level_percent": {"Ba 5d": 70, "Sb 5p": 9, "Sb 5s": 2, "O 2p": 1, "the rest": 18}, "states_at_the_fermi_level_per_eV_per_atom_of_its_element": {"Ba 5d": 0.29, "Sb 5s": 0.019, "Sb 5p": 0.073, "O 2p": 0.02}}, "ground_state": {"method": "r²SCAN+rVV10", "program": "our DFT code", "energy_above_hull_meV_per_atom": 118, "magnetic_order": "ferromagnetic", "kind_of_order_is_decided_in_this_method": false}, "notes_on_the_results": {"notes": ["Within 1.5 eV of the Fermi level the density of states, per eV and atom and averaged over about 0.1 eV, is highest (1.26) at +0.70 eV. Unaveraged, it is under 0.002, as in a gap or a very light band, from about −1.37 to −0.57 eV.", "The remaining notes are on the crystal's structure and ground state.", "The magnetic order is undecided, since a rougher run with opposed spins, which are slight within the atomic spheres, ended near or below parallel spins and wasn't followed up."]}, "run_times": {"this_property": ["Our DFT code, r²SCAN+rVV10 single point with density of states, 2 runs (20 atoms, 80 k-points, 441-point k-mesh for the density of states, spin-polarised): 10 min each on 16 vCPUs (AMD EPYC).", "Of these, the runs added for the analysis of the shells (methods run: r²SCAN+rVV10) used 2.7 vCPU-hours.", "Of these, the runs added for the analysis of the Fermi level (methods run: r²SCAN+rVV10) used 2.7 vCPU-hours.", "A calculation may also rest on runs that weren't added for it."]}}